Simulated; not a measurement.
{"formula": "Be5Te3Se2", "space_group": "I-4m2", "property": "Pockels effect", "method": {"name": "r²SCAN perturbation theory for χ⁽²⁾, the Raman tensors, the Born charges and the vibrations at Γ, in a clamped cell at 0 K and at low optical frequency", "program": "The DFT code for χ⁽²⁾, the Raman tensors and the refractive indices for the vibrations, the Born charges and the clamped permittivity for the crystal's structure, with our own scripts for combining those by Veithen, Gonze and Ghosez's formula", "known_error": "In our tests on ten bulk crystals with gaps over 1.5 eV in r²SCAN, a main entry was typically 16% from the measured one and 0.6 to 1.3 times it, but three or four times off against films of AlN and GaN, and other entries were rougher."}, "notes": ["r is in Voigt's notation, with x, y and z along a, b and c. Symmetry gives the entries that aren't listed, and all change sign in the inverted crystal.", "Each largest value is over all polarisations of the light and directions of the field. The field's sense, which isn't given, is the one that makes r positive, and its parts' signs follow that.", "A field E changes the refractive index n by −n³rE/2.", "The values leave out spin–orbit coupling.", "The remaining notes are on the crystal's structure and ground state.", "The gap in r²SCAN is typically 20 to 30% too narrow, by our tests.", "With spin–orbit coupling a gap in r²SCAN is usually too narrow, so it needn't be nearer the real one than the gap without."], "values": {"largest_r_pm_per_V": 0.34, "largest_n3r_pm_per_V": 5.58, "largest_n3r_over_the_permittivity_along_the_field_pm_per_V": 0.68, "of_the_largest_r": {"light_polarised": "at θ = 50° from z and φ = 0° from x", "field": "at θ = 66° from z and φ = 0° from x", "electrons_part_pm_per_V": -0.62, "ions_part_pm_per_V": 0.96, "clamped_permittivity_along_the_field": 8.16, "vibrations_that_give_most": [{"frequency_cm-1": 479, "part_pm_per_V": 0.53, "kinetic_energy": "94% on Be"}, {"frequency_cm-1": 408, "part_pm_per_V": 0.23, "kinetic_energy": "91% on Be"}, {"frequency_cm-1": 468, "part_pm_per_V": 0.18, "kinetic_energy": "92% on Be"}]}, "r_pm_per_V": {"r51": -0.32, "r13": -0.24}, "electrons_parts_pm_per_V": {"r51": 0.55, "r13": 0.54}, "ions_parts_pm_per_V": {"r51": -0.86, "r13": -0.78}, "refractive_indices_for_light_polarised": {"across c": 2.538, "along c": 2.532}}, "structure": {"cell": {"a": 3.871, "c": 27.197}, "sites": [["Be", "2a", 0, 0, 0], ["Be", "4e", 0, 0, 0.1968], ["Be", "4e", 0, 0, 0.4098], ["Te", "2c", 0, 0.5, 0.25], ["Te", "4f", 0, 0.5, 0.6437], ["Se", "4f", 0, 0.5, 0.0451]], "relaxed_in": "r²SCAN", "starting_structure": "a calculated one, made by putting other elements into a structure from the Materials Project or the Crystallography Open Database and relaxing it with the learned potential PET-OMat"}, "ground_state": {"method": "r²SCAN", "program": "dft", "energy_above_hull_meV_per_atom": 34, "magnetic_order": "none"}, "notes_on_the_results": {"notes": ["The electrons' response keeps r²SCAN's own gap, which is about 2.4 eV on its k-mesh, though a mesh can miss the band edges. The cell is clamped, as above its acoustic resonances, so the part that a piezoelectric strain adds is left out.", "The product n³r is largest for about the same light and field as r.", "The ratio of n³r to the clamped permittivity along the field is largest for about the same light and field as r.", "The structure was relaxed with older ones. The vibrations and the Born charges have the older ones too."]}, "run_times": {"this_property": ["r²SCAN DFPT Γ-point phonons, permittivity and Born charges with their ground state (10 atoms, 81 k-points, further k-points of its own for the field's response): 34 s on 16 vCPUs (AMD EPYC).", "r²SCAN DFPT Raman tensors and χ⁽²⁾ with their ground state (10 atoms, 49 k-points, further k-points of its own for the field's response): 6.7 min on 16 vCPUs (Intel Xeon).", "Together these used 1.9 vCPU-hours."]}}